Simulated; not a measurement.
{"formula": "Cu8Fe2O5(PO4)4", "space_group": "C2", "property": "electronic permittivity and Born charges", "method": {"name": "HSE06 perturbation theory, with the ions held, on the structure from r²SCAN+U (U = 2.5 eV on Fe), in its magnetic order", "program": "dft", "known_error": "In our tests of HSE06 on 15 magnetic insulators, beside four in which it gave no value or didn't finish, the electronic permittivity was typically 6% from the measured one, and no crystal's mean error was much over 10%, except in two compounds of Eu, whose values were 20 and 51% too high."}, "notes": ["The indices and the reflectance, at normal incidence, hold well below the gap and above the vibrations, and the polarisability is by Clausius and Mossotti's relation. A single permittivity is a mean over directions, and the single index and the reflectance follow from the mean electronic permittivity. The principal indices are listed lowest first, and the birefringence is their spread.", "Tensors have x along a and y in the plane of a and b, and a Born tensor is that of the atom at its site's listed position, with a row for each direction of the field. An element's sites are numbered in the structure's order.", "The structure's stability wasn't tested in HSE06.", "The remaining notes are on the crystal's structure and ground state.", "r²SCAN binds monovalent Cu in oxides too weakly against divalent Cu and the metal, by about 0.1 eV for each Cu atom in our test against measurement. So it makes Cu₂O unstable against CuO and Cu, though the real one is stable.", "r²SCAN+U can choose the wrong magnetic order, or give one to a crystal that really has none."], "caution": "Some of these results are doubtful; see the notes after them.", "structure": {"cell": {"a": 15.93, "b": 5.977, "c": 9.55, "beta": 114.24}, "sites": [["Cu", "4c", 0.0309, 0, 0.8191], ["Cu", "4c", 0.1104, 0.2522, 0.4439], ["Cu", "4c", 0.1202, 0.7626, 0.4492], ["Cu", "4c", 0.127, 0.9886, 0.1303], ["Fe", "4c", 0.2466, 0.2615, 0.0002], ["P", "4c", 0.0832, 0.5185, 0.7083], ["P", "4c", 0.2287, 0.5168, 0.2775], ["O", "2a", 0, 0.0693, 0], ["O", "4c", 0.025, 0.3094, 0.6883], ["O", "4c", 0.0299, 0.7372, 0.684], ["O", "4c", 0.0996, 0.0052, 0.3056], ["O", "4c", 0.1262, 0.51, 0.5873], ["O", "4c", 0.1566, 0.5164, 0.3438], ["O", "4c", 0.1595, 0.0069, 0.9494], ["O", "4c", 0.1604, 0.5159, 0.8758], ["O", "4c", 0.1715, 0.0154, 0.5977], ["O", "4c", 0.2155, 0.309, 0.177], ["O", "4c", 0.2176, 0.7302, 0.18]], "relaxed_in": "r²SCAN+U (U = 2.5 eV on Fe)", "starting_structure": "a calculated one from the Materials Project"}, "values": {"electronic_permittivity": 3.59, "refractive_index": 1.89, "principal_refractive_indices": [1.88, 1.89, 1.915], "birefringence": 0.035, "reflectance_below_the_gap": 0.096, "electronic_polarisability_Å3_per_formula_unit": 45.9, "electronic_permittivity_tensor": [[3.58, 0, -0.03], [0, 3.53, 0], [-0.03, 0, 3.65]], "born_charges_e": [{"site": "Cu1", "mean": 2.15, "tensor": [[2.32, -0.15, -0.07], [-0.06, 1.84, 0.12], [0.16, 0.18, 2.28]]}, {"site": "Cu2", "mean": 2.26, "tensor": [[1.92, -0.16, 0.1], [-0.24, 2.58, 0.17], [0.07, 0.23, 2.28]]}, {"site": "Cu3", "mean": 2.22, "tensor": [[1.86, 0.07, 0.02], [0.18, 2.51, -0.14], [-0.01, -0.22, 2.27]]}, {"site": "Cu4", "mean": 2.07, "tensor": [[2.63, -0.24, -0.28], [-0.12, 1.65, -0.06], [-0.1, -0.11, 1.92]]}, {"site": "Fe", "mean": 3.75, "tensor": [[3.52, 0.68, -0.28], [0.45, 4.35, 0.21], [-0.4, -0.5, 3.39]]}, {"site": "P1", "mean": 3.93, "tensor": [[3.84, 0.01, 0.61], [-0.03, 3.6, -0.06], [-0.52, 0.18, 4.36]]}, {"site": "P2", "mean": 4.01, "tensor": [[3.84, -0.18, -0.31], [-0.1, 3.64, -0.01], [0.29, 0.02, 4.55]]}, {"site": "O1", "mean": -1.9, "tensor": [[-2.62, 0, 0.18], [0, -0.9, 0], [0, 0, -2.19]]}, {"site": "O2", "mean": -1.89, "tensor": [[-2.0, -0.88, -0.36], [-0.75, -2.23, 0.06], [-0.11, 0.07, -1.43]]}, {"site": "O3", "mean": -1.89, "tensor": [[-1.85, 0.77, -0.27], [0.75, -2.35, -0.14], [0.01, -0.29, -1.47]]}, {"site": "O4", "mean": -1.6, "tensor": [[-1.31, 0, 0.05], [0, -1.4, -0.05], [0.08, -0.06, -2.09]]}, {"site": "O5", "mean": -1.93, "tensor": [[-1.64, -0.01, 0.75], [-0.02, -1.76, -0.04], [1.05, -0.07, -2.4]]}, {"site": "O6", "mean": -1.87, "tensor": [[-2.6, 0.04, 0.84], [0.09, -1.58, -0.05], [0.64, -0.03, -1.43]]}, {"site": "O7", "mean": -2.22, "tensor": [[-2.82, -0.12, -0.08], [-0.09, -2.4, -0.02], [-0.16, -0.04, -1.44]]}, {"site": "O8", "mean": -2.08, "tensor": [[-1.6, 0, -1.15], [-0.01, -1.87, 0.03], [-0.84, 0.04, -2.77]]}, {"site": "O9", "mean": -1.91, "tensor": [[-1.61, -0.04, -0.74], [-0.01, -1.54, -0.03], [-1.06, -0.01, -2.57]]}, {"site": "O10", "mean": -2.02, "tensor": [[-1.55, 0.07, 0.6], [0.14, -2.24, -0.95], [0.49, -0.88, -2.27]]}, {"site": "O11", "mean": -2.03, "tensor": [[-1.65, 0.2, 0.48], [0.07, -2.36, 0.91], [0.4, 0.81, -2.09]]}]}, "ground_state": {"method": "r²SCAN+U", "program": "dft", "energy_above_hull_meV_per_atom": 24, "magnetic_order": "antiferromagnetic"}, "notes_on_the_results": {"notes": ["Where the gap without exact exchange is narrow or closed, as it is here, HSE06's electronic permittivity can be far off.", "The remaining notes are on the crystal's structure and ground state.", "The crystal's relaxation began in space group C2/m with 35 atoms in the primitive cell, and didn't keep that symmetry.", "The crystal has moments on Cu, which has no U, and in our tests on such compounds the gap in r²SCAN+U was typically a third of HSE06's."]}, "run_times": {"this_property": ["HSE06 single point (70 atoms, 12 k-points, spin-polarised): 7.0 min on 16 vCPUs (Intel Xeon).", "HSE06 DFPT permittivity and Born charges with their ground state (70 atoms, 12 k-points, further k-points of its own for the field's response, spin-polarised): 31 min on 32 vCPUs (AMD EPYC).", "Together these used 18 vCPU-hours."]}}